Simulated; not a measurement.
{"formula": "AmVS3", "space_group": "Pnma", "property": "relaxed structure and formation energy", "method": {"name": "r²SCAN", "program": "dft", "known_error": "On compounds of Pa to Cm in our tests, with or without rVV10, it missed over 50 measured formation enthalpies by 0.07 to 0.08 eV per atom and 147 volumes by 2.2% on average."}, "notes": ["DFT took every step of the relaxation. No distortion of lower symmetry was looked for, except any that an order of spins or orbitals brings, so the crystal may be unstable against one.", "The values with spin–orbit coupling rest on a further run, with no atom moved and the spins started along c. All the others leave it out. With Pa to Cm we haven't tested the coupling's effect on the formation energy against measurement, and it can differ much between functionals and between programs.", "The hull is built from a list of measured and predicted phases of these elements, in the same method. Most of those were relaxed by a learned potential and then loosely by DFT, which in a few left the potential's cell as it was.", "In our tests the cohesive energies of 22 transition metals missed by 0.4 eV per atom on average, and a compound carries its elements' errors in proportion.", "In our tests the cohesive energies of Th to Cm missed by up to 1 eV per atom.", "The density takes Am's mass number as 243.", "The states at the Fermi level are averaged over about 0.1 eV.", "A label such as S1 counts that element's sites, in the structure's order.", "Our list of phases has no other structure of this formula, so none was compared.", "Nearly all the compounds of Am from which the hull is built are copies of like elements' compounds, so a missing competing phase is likelier than usual.", "A partly filled 5f shell has several states in r²SCAN, and a calculation can end in one that is up to 0.1 eV per atom above the lowest, with another gap and another ranking of the magnetic orders. In our tests against measurement, r²SCAN bound trivalent americium too weakly, by about 0.8 eV for each Am atom, and tetravalent by 0.4. So it can make americium divalent where it really isn't.", "The moments on americium are the spins alone, without the orbital moment. In trivalent americium, the usual kind, the orbital moment cancels the spin, so americium may really have no moment.", "Americium has no stable isotope, so this crystal is radioactive.", "r²SCAN puts the filled 5f levels of americium too high and the empty ones too low, which can close a gap, and then makes its magnetic order unreliable.", "Without a U, r²SCAN can turn an insulating sulfide or selenide with moments into a metal, as r²SCAN did GaV₄S₈ in our tests, though most such metals had no gap in HSE06 either.", "r²SCAN can give a metal moments that are too large, or that the real one lacks, and can choose the wrong order."], "structure": {"cell": {"a": 7.731, "b": 3.732, "c": 13.142}, "sites": [["Am", "4c", 0.083, 0.25, 0.1696], ["V", "4c", 0.3552, 0.25, 0.9507], ["S", "4c", 0.2027, 0.25, 0.7905], ["S", "4c", 0.3357, 0.25, 0.5033], ["S", "4c", 0.473, 0.25, 0.1124]], "relaxed_in": "r²SCAN", "before_relaxation": {"source": "a guess, made by putting other elements into another crystal's structure, with its cell estimated from like compounds, by learned potentials and a fit to DFT's volumes", "space_group": "Pnma", "cell": {"a": 7.744, "b": 3.759, "c": 13.049}, "sites": [["Am", "4c", 0.0862, 0.25, 0.1702], ["V", "4c", 0.3549, 0.25, 0.9542], ["S", "4c", 0.1974, 0.25, 0.79], ["S", "4c", 0.3385, 0.25, 0.5061], ["S", "4c", 0.4801, 0.25, 0.1151]]}}, "values": {"formation_energy_eV_per_atom": -1.602, "energy_above_hull_meV_per_atom": 26, "cohesive_energy_eV_per_atom": 4.77, "band_gap_eV": 0.0, "states_at_fermi_level_per_eV_per_atom": 0.79, "unenhanced_sommerfeld_coefficient_mJ_per_K2_per_mol_of_atoms": 1.86, "density_g_per_cm3": 6.83, "volume_Å3_per_atom": 18.96, "magnetic_order": "ferromagnetic", "kind_of_order_is_decided_in_this_method": true, "net_moment_μB_per_formula_unit": 8.0, "formation_energy_with_spin_orbit_eV_per_atom": -1.62, "band_gap_with_spin_orbit_eV": 0.0, "states_at_fermi_level_with_spin_orbit_per_eV_per_atom": 0.88, "dimensions_of_bonding": 3, "is_polar": false, "nearest_neighbours_Å": {"V–S": 2.31, "Am–S": 2.94}, "neighbours": {"Am": "9 S at 2.94 to 3.11 Å", "V": "6 S at 2.31 to 2.48 Å and 2 V at 3.19 Å [VS₆ octahedron, angles 81 to 100°]", "S1": "1 V at 2.41 Å and 4 Am (2 at 2.94 and 2 at 2.96 Å)", "S2": "2 V at 2.48 Å (98° apart) and 3 Am (2 at 2.94 and 1 at 2.97 Å)", "S3": "3 V (1 at 2.31 and 2 at 2.44 Å) and 2 Am at 2.99 and 3.11 Å"}, "shortest_distances_of_other_pairs_Å": {"Am–V": 3.56, "Am–Am": 3.73}, "lowest_mixture_of_other_formulas": [{"formula": "V5S8", "space_group": "C2/m", "share_of_atoms": 0.506, "formation_energy_eV_per_atom": -1.2, "structure_is_from": "the Materials Project"}, {"formula": "Am3S4", "space_group": "I-43d", "share_of_atoms": 0.467, "formation_energy_eV_per_atom": -2.149, "structure_is_by_analogy": true}, {"formula": "VS4", "space_group": "C2/c", "share_of_atoms": 0.028, "formation_energy_eV_per_atom": -0.657, "structure_is_from": "the Materials Project"}], "energy_above_that_mixture_meV_per_atom": 26}, "notes_on_the_results": {"notes": ["Through its 9 S, Am shares faces with 4 Am and 1 V, edges with 2 Am and 4 V, and corners with 4 Am and 5 V. Through its 6 S, V shares a face with 1 Am, edges with 4 Am and 4 V, and corners with 5 Am.", "The formation energy is relative to distorted double hcp Am (antiferromagnetic in r²SCAN, unlike the real metal), bcc V and orthorhombic S₈.", "The relaxed crystal is itself among the listed phases, one built by analogy with a form of SmCrS₃."]}, "run_times": {"relaxation_and_ground_state": ["r²SCAN single point (20 atoms, 24 k-points, spin-polarised): 2.5 min on 4 vCPUs (Intel Xeon).", "r²SCAN single point, 22 runs (spin-polarised): from 18 s (20 atoms, 165 k-points, light settings) to 4.0 min (40 atoms, 72 k-points, light settings) on 16 vCPUs, summing to 40 min.", "r²SCAN relaxation, 2 runs (20 atoms, 120 k-points, spin-polarised): 5.7 min (7 steps) and 5.8 min (5 steps) on 16 vCPUs (Intel Xeon).", "r²SCAN single point with band energies, 2 runs (20 atoms, 240 k-points, spin-polarised): 62 s (bands at 128 k-points) and 2.9 min (bands at 4 k-points) on 16 vCPUs.", "r²SCAN single point with density of states (20 atoms, 64 k-points, 512-point k-mesh for the density of states, spin-polarised): 31 s on 16 vCPUs (AMD EPYC).", "r²SCAN+SOC single point with density of states (20 atoms, 64 k-points, 512-point k-mesh for the density of states): 15 min on 16 vCPUs (Intel Xeon).", "Together these used 19 vCPU-hours."]}}